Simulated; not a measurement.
{"molecule": "InHF2", "what": "The cross section and rate for the ionisation of difluorohydridoindium by electrons, with its polarisability, in the gas", "formula": "HF2In", "about": "Each species is calculated as one molecule in vacuum, in its lowest form found. Molecules are chosen to fill series, and some have never been made.", "series": ["The ions of MHF2, in the gas", "The ions of InF2X, in the gas", "The ions of InHX2, in the gas", "The ions of InH₃₋ₙFₙ, in the gas", "The ions of InHFₙ, in the gas"], "method": {"structure": "The lowest form found of the neutral, a singlet, from starts that the learned potential OrbMol-v2 proposed. It was relaxed in ωB97X-D3(BJ), in PySCF.", "cross_section": "The binary-encounter-Bethe (BEB) model of Kim and Rudd (Phys. Rev. A 50, 3954), a formula with no fitted constant, on the binding and kinetic energies of Hartree–Fock orbitals from PySCF 2.15.1. Those are in def2-TZVP. The level with the largest share (84%) of the orbital that ωB97X-D3(BJ)'s ion lacks is moved to ωB97M-V's vertical ionisation energy, as is any that lies above that, and the others keep Hartree–Fock's energies, which are often too deep. The rates depend strongly on those levels, so they're rougher than the peak. It's the total over all the ions that a collision gives, but leaves out excitation followed by autoionisation. Orbitals of like energies are listed together. Atoms beyond Ne have that basis uncontracted, and SBKJC core potentials, after Huo and Kim (Chem. Phys. Lett. 319, 576). Ionisation from those cores is left out.", "on_G₀W₀'s_levels": "The same sum, on ωB97X-D3(BJ)'s orbitals in that basis, with their binding energies from PySCF's G₀W₀ (density-fitted, by analytic continuation), and with no level moved. Each estimates a band of the photoelectron spectrum, without spin–orbit coupling, though beyond about 20 eV a real band often breaks up into satellites. Levels that DFT puts deeper than 40 eV only keep DFT's energies, and are marked so. A level's make-up is Löwdin's, in the free atoms' orbitals.", "dipole_and_polarisability": "ωB97M-V without its VV10 term, in PySCF, with all electrons in x2c-TZVPPall and diffuse functions. The polarisability is the electronic part alone, from the dipole in small static fields."}, "checks_against_measurements": ["On 13 measured peak cross sections of main-group molecules (etchants, CO2 and halides of Si, Ga, Ge and Sn), BEB on Hartree–Fock's levels is off by a mean of 1.54 Å² (20.6%), and it misses the limits that were set beforehand (20% in values, 50% in their differences, and 85% of those with the right sign). Its mean signed error is -9.8%, and its largest is 3.71 Å². Its differences between related molecules are 38% off, and 10 of the 11 that are clearly not zero have the right sign. On those 13, BEB on G₀W₀'s levels is off by 22.7%, and misses the limits too. On 7 more (alcohols, oxides of nitrogen and C2H2), which are too few to judge, the two are off by 12.5% and 20.6%, or 16.1% and 19.5% with a rough value for SiMe4.", "The rates, and the cross sections away from the peak, aren't checked.", "On 240 measured photoelectron bands up to 20 eV, of 50 small closed-shell molecules with no metal (matched in order), G₀W₀ is off by a mean of 0.24 eV (1.6%) and at most 1.0 eV, which passes the limit of 3% that was set beforehand. On 58 measured first bands of closed shells, many with heavy atoms, G₀W₀ is off by a mean of 0.15 eV (1.3%) and at most 0.5 eV, which passes the limit of 3% that was set beforehand. Radicals' aren't checked.", "On 16 measured polarisabilities (of hydrides, halides, three metallocenes and OsO4), ωB97M-V is off by a mean of 0.31 Å³ (3.6%), which passes the limit of 6% that was set beforehand, as do its trends. It had no case like this one, so this counts as unchecked."], "vertical_ionisation_energy_eV": {"ωB97M-V": 12.75, "PBE0-D3(BJ)": 12.36, "r²SCAN-D4": 12.03, "B2GP-PLYP-D3(BJ)": 12.71, "CCSD(T)": 12.9}, "Hartree–Fock_orbitals_[binding_eV,kinetic_eV,electrons]": [[13.6, 36.2, 2, "moved to the ionisation energy"], [15.6, 85.2, 4], [16.1, 78.7, 6], [17.6, 66.0, 2], [29.4, 122.2, 10], [40.8, 104.0, 4], [98.8, 89.6, 6], [146.0, 59.6, 2], [713.6, 1013.4, 4]], "BEB_cross_section_Å²": {"15 eV": 0.157, "20 eV": 1.04, "30 eV": 2.68, "50 eV": 4.64, "70 eV": 5.47, "100 eV": 5.84, "200 eV": 5.4, "500 eV": 3.63, "1000 eV": 2.34}, "its_peak": {"eV": 113, "Å²": 5.87}, "BEB_rate_coefficient_for_Maxwellian_electrons_m³_per_s": {"kT = 2 eV": {"value": 2.7e-17, "with_the_methods'_highest_and_lowest_ionisation_energies": [2.5e-17, 3.7e-17]}, "kT = 3 eV": {"value": 3.7e-16, "with_the_methods'_highest_and_lowest_ionisation_energies": [3.6e-16, 4.5e-16]}, "kT = 5 eV": {"value": 3.6e-15, "with_the_methods'_highest_and_lowest_ionisation_energies": [3.6e-15, 4.1e-15]}, "kT = 10 eV": {"value": 2.6e-14, "with_the_methods'_highest_and_lowest_ionisation_energies": [2.6e-14, 2.8e-14]}}, "on_G₀W₀'s_levels": {"G₀W₀_levels_[binding_eV,kinetic_eV,electrons,make-up]": [[12.9, 62.8, 2, "57% F 2p, 30% H 1s"], [13.6, 86.6, 4, "98% F 2p"], [14.1, 81.0, 4, "93% F 2p"], [14.3, 63.3, 2, "72% F 2p"], [16.1, 53.5, 2, "51% F 2p, 30% In 5s"], [26.0, 121.1, 4, "95% In 4d"], [26.4, 120.6, 6, "99% In 4d"], [35.0, 104.6, 4, "90% F 2s"], [86.4, 89.8, 6, "100% In 4p", "DFT's"], [129.5, 60.4, 2, "99% In 4s", "DFT's"], [672.2, 1012.9, 4, "100% F 1s", "DFT's"]], "BEB_cross_section_Å²": {"15 eV": 0.269, "20 eV": 1.46, "30 eV": 3.36, "50 eV": 5.56, "70 eV": 6.45, "100 eV": 6.83, "200 eV": 6.25, "500 eV": 4.16, "1000 eV": 2.66}, "its_peak": {"eV": 110, "Å²": 6.85}, "BEB_rate_coefficient_for_Maxwellian_electrons_m³_per_s": {"kT = 2 eV": 4e-17, "kT = 3 eV": 5.3e-16, "kT = 5 eV": 4.9e-15, "kT = 10 eV": 3.3e-14}, "agreement": "Its first level, at 12.90 eV, is 1% above ωB97M-V's vertical ionisation energy. Its peak is 17% above that on Hartree–Fock's levels, and its rate at kT = 3 eV is 43% above theirs."}, "in_ωB97M-V": {"dipole_moment_D": 3.55, "mean_polarisability_Å³": 4.84}, "atoms_in_ωB97X-D3(BJ)_Å": "In 0.000 0.000 0.000; H 0.273 0.971 -1.340; F 1.247 -0.349 1.441; F -1.627 -0.973 0.401", "run_times": ["ωB97X-D3(BJ) relaxations of a neutral species, with its vibrations, and its single points in four functionals and with spin–orbit coupling, and its ions at that structure, its Hartree–Fock orbitals and its dipole in small fields, in PySCF (4 atoms): 131 s on 4 vCPUs (AMD EPYC).", "ωB97X-D3(BJ) single points of a neutral and its cation, with the neutral's Hartree–Fock orbitals and G0W0 levels, in PySCF (4 atoms): 12 s on 4 vCPUs (AMD EPYC)."]}